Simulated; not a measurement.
{"material": "amorphous Hf₅₂Al₄₈ oxide", "nominal_atomic_percent": {"Al": 17.39, "Hf": 18.84, "O": 63.77}, "how_its_cells_were_made": "The learned potential PET-MAD-S 1.6 cooled 6 melts of about 101 atoms (starting temperature 4100 to 4400 K) at 90 to 97 K/ps, with its pressure corrected to DFT's, to 45% of their starting temperature, and then to 300 K in a few ps. VASP, in r²SCAN+rVV10 without spin, then relaxed each glass's atoms and volume at 0 K. Springs kept the hot anions from pairing. So fast a quench leaves more disorder than a real glass has, and the composition may really crystallise or unmix.", "cell": "Number 2 of 6. One cell's values scatter about the glass's.", "atoms_in_the_cell": {"Al": 18, "Hf": 19, "O": 65}, "structure": {"method": "A learned potential's quench, last relaxed in r²SCAN+rVV10 by our DFT code.", "cubic_cell_side_angstrom": 10.735, "positions_angstrom": {"Al": [[10.01, 2.07, 9.57], [8.39, 2.91, 6.67], [2.1, 2.77, 10.01], [0.35, 2.8, 7.13], [6.64, 9.28, 4.85], [4.93, 2.2, 8.77], [10.14, 1.74, 1.82], [0.31, 4.55, 0.73], [7.38, 7.99, 2.14], [7.55, 5.89, 10.19], [6.08, 9.69, 0.58], [10.68, 1.57, 4.87], [1.67, 10.67, 9.79], [8.25, 5.34, 2.35], [5.43, 4.19, 6.31], [4.34, 8.99, 3.0], [3.06, 5.33, 0.86], [10.25, 4.04, 3.8]], "Hf": [[1.22, 7.29, 10.01], [5.18, 4.26, 2.93], [8.86, 10.46, 6.96], [4.45, 7.1, 5.98], [10.12, 9.64, 3.73], [4.19, 1.16, 1.17], [2.37, 4.37, 5.76], [1.88, 0.06, 6.35], [6.97, 7.99, 8.16], [0.53, 7.58, 6.03], [4.52, 1.42, 4.38], [4.21, 9.73, 8.87], [1.83, 6.62, 3.19], [7.29, 2.64, 0.42], [7.44, 0.98, 3.3], [4.55, 5.06, 9.21], [9.32, 9.86, 10.55], [9.99, 5.47, 8.14], [7.75, 5.85, 5.24]], "O": [[2.84, 8.21, 2.91], [6.26, 2.52, 3.84], [2.98, 6.15, 9.87], [3.48, 5.42, 2.65], [8.45, 6.64, 8.81], [7.9, 9.31, 3.51], [8.58, 4.54, 3.96], [4.67, 4.71, 0.46], [1.98, 8.83, 6.4], [6.44, 6.75, 6.54], [7.81, 1.34, 6.96], [0.53, 7.1, 8.05], [6.33, 0.6, 1.56], [4.02, 2.6, 2.62], [5.65, 8.52, 1.91], [9.49, 6.23, 6.22], [4.02, 0.02, 2.88], [4.15, 3.22, 5.43], [1.47, 6.3, 1.2], [5.42, 2.16, 10.51], [5.13, 8.4, 4.54], [1.98, 3.93, 0.58], [10.49, 2.78, 0.43], [10.62, 0.91, 6.83], [6.1, 9.08, 9.6], [5.07, 0.59, 8.24], [1.05, 4.82, 4.24], [2.48, 0.19, 8.27], [4.69, 8.25, 7.56], [8.46, 2.19, 2.06], [10.06, 10.69, 1.87], [7.9, 6.58, 1.03], [2.41, 1.21, 0.11], [8.46, 1.34, 10.14], [0.95, 4.56, 7.13], [10.02, 4.88, 2.1], [2.29, 9.0, 9.84], [6.11, 0.17, 4.62], [6.06, 6.37, 9.35], [6.86, 4.27, 1.89], [4.04, 5.31, 7.0], [7.61, 6.77, 3.43], [0.23, 7.75, 3.89], [9.99, 9.1, 5.82], [0.09, 2.42, 3.28], [10.51, 8.38, 0.07], [9.86, 3.05, 5.6], [7.33, 9.17, 6.43], [9.46, 3.32, 8.08], [10.73, 0.34, 9.75], [7.79, 9.22, 0.88], [5.52, 5.3, 4.71], [3.46, 3.19, 9.05], [3.64, 0.34, 5.71], [9.1, 0.62, 4.53], [7.26, 4.13, 6.22], [10.72, 5.43, 9.98], [2.51, 6.5, 5.29], [1.57, 2.38, 5.8], [7.9, 4.19, 10.17], [4.4, 10.19, 0.16], [5.66, 3.6, 8.03], [0.86, 0.05, 4.44], [0.87, 2.51, 8.83], [8.63, 9.41, 8.65]]}}, "density": {"method": "The volume that VASP's r²SCAN+rVV10 gave after the learned potential's quench.", "known_error": "It was 4% from the measured density (root mean square) in 45 oxide glasses and dense films.", "g_per_cm3": 6.6}, "thermal_conductivity": {"method": "Calculated by the harmonic theory of Allen and Feldman, in r²SCAN+rVV10 without spin, by our plane-wave PAW DFT code. That relaxed the cell's atoms again at its volume, to 0.003 eV/Å, and found its force constants by perturbation theory, at 500 eV and Γ. They were interpolated to 4×4×4 wavevectors, with the long-ranged forces of the Born charges. A mode's diffusivity sums its couplings to the others by the heat flux, and we gave that sum's delta function a Gaussian's standard deviation of 1.3 meV, which is four spacings of the lower half of the modes. The modes have Bose–Einstein statistics, and the structure is frozen at every temperature. Anharmonicity, the long free paths of sound waves, any electrons' heat and a film's interfaces are left out.", "known_error": "It usually reads low, and it failed its check on films. For about 55 bulk oxide glasses at room temperature, it gave a median 0.8 of the measured value, and 0.65 to 1.1 for eight in ten. About a quarter of those were measured as diffusivities, which we multiplied by our own heat capacities. For 19 oxide and nitride films the median was 0.8 too, but that range was 0.5 to 1.6, and it predicted the changes between one laboratory's films no better than assuming none. In–Zn and In–Ga–Zn oxides read 0.45 to 0.75, and no oxide of Hf or Zr could be checked. Other temperatures are nearly unchecked, and the cold values can be much lower still, as Si₃N₄'s was at 100 K.", "at_300_k_w_per_m_k": 0.8, "along_x_y_and_z_at_300_k_w_per_m_k": [0.784, 0.814, 0.802], "by_temperature_w_per_m_k": {"100 K": 0.348, "150 K": 0.505, "200 K": 0.631, "250 K": 0.728, "300 K": 0.8, "400 K": 0.895, "500 K": 0.949, "600 K": 0.983}}, "dielectric_response": {"method": "Perturbation theory in r²SCAN+rVV10 by our DFT code, on a shifted 2×2×2 mesh, with the ions' part from the harmonic modes at Γ. One soft mode can dominate that part in a cell.", "known_error": "These weren't themselves checked against measurements. In 356 oxide cells both constants were a median 2% above those of a method in VASP, whose static constant erred by about 25% against measured oxides. That one was 1.6 to 1.8 times too high for five of nine films with much La or Zr, and only 0.4 to 0.6 of the four highest measured constants, those of Nb₂O₅, SrTa₂O₆, LaLuO₃ and a bismuth borate.", "electronic_dielectric_constant": 3.56, "static_dielectric_constant": 13.9, "mean_born_charges_e": {"Al": 2.88, "Hf": 4.83, "O": -2.21}}, "run_times": ["r²SCAN+rVV10 relaxation, perturbation theory with a field and Allen–Feldman sums in our DFT code (102 atoms): 666 s on 16 vCPUs (AMD EPYC)."]}